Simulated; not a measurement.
{"formula": "Fe2ZrO5", "space_group": "Cmcm", "property": "phonon spectrum", "method": {"name": "harmonic phonons by finite displacements in r²SCAN+U", "program": "The DFT code for the forces and phonopy 4.13 for the interpolation, with our own scripts for the force constants and sums", "known_error": "In our tests of r²SCAN on magnetic insulators, mostly with a U, the highest optical frequency at Γ, without any longitudinal shift, was typically 1% from the measured one and at worst 35% (17 crystals), and the entropy, which lacks the spins' part, up to 22% too low (4)."}, "notes": ["The force constants are from frozen waves at 8 distinct wavevectors, on a superlattice that is at least 7 Å across.", "Its magnetic state has less symmetry than its space group, as has any distortion that comes with it, which can split modes, and where it makes two kinds of one named point, the softer is listed.", "The LO–TO splitting is from Born charges and ε∞ found by perturbation theory with PBEsol+U, on the crystal as relaxed in PBEsol+U, with a U of 3.5 eV on Fe, so the longitudinal modes and the highest frequency are less sure than the rest.", "The optical frequencies at Γ are without the shift of the longitudinal modes.", "The sums over the modes are given whether or not the crystal survives to each temperature, and leave out anharmonicity, thermal expansion and the spins' part.", "An instability between the calculated wavevectors could be missed, as could a weak one to a uniform strain.", "The Debye temperature is that of a Debye spectrum with the same mean frequency, and can lie far from the usual one, which rests on the sound waves.", "Wavevectors q are in the reciprocal axes of the conventional cell. After ≡ comes the shortest equivalent one.", "The remaining notes are on the crystal's structure and ground state.", "In our tests on oxides, the gap in r²SCAN with a U missed measured ones by 0.5 eV on average, and was about as often too wide as too narrow.", "r²SCAN+U can choose the wrong magnetic order, or give one to a crystal that really has none."], "caution": "Some of these results are doubtful; see the notes after them.", "values": {"has_imaginary_modes": false, "highest_frequency_cm-1": 798, "optical_frequencies_at_gamma_cm-1": [115, 118, 120, 129, 149, 163, 173, 176, 191, 199, 200, 202, 214, 217, 232, 246, 250, 282, 300, 309, 317, 325, 364, 369, 375, 386, 393, 428, 428, 431, 438, 461, 463, 474, 490, 498, 530, 560, 580, 610, 630, 630, 723, 750, 755], "highest_longitudinal_frequency_at_gamma_cm-1": 798, "frequencies_at_zone_boundary_cm-1": {"q = (1, 0, 0) ≡ (0, 1, 0)": [65, 116, 119, 121, 125, 136, 139, 150, 155, 161, 166, 169, 186, 195, 206, 206, 220, 241, 247, 261, 276, 276, 300, 319, 338, 344, 384, 387, 402, 405, 414, 435, 439, 452, 461, 490, 494, 500, 531, 535, 564, 580, 609, 629, 650, 699, 782, 787], "q = (0, 0, 1/2)": [65, 65, 65, 65, 113, 113, 152, 152, 166, 166, 182, 182, 189, 189, 208, 208, 240, 240, 268, 268, 287, 287, 319, 319, 368, 368, 376, 376, 389, 389, 430, 430, 453, 453, 472, 472, 482, 482, 552, 552, 556, 556, 622, 622, 722, 722, 753, 753], "q = (1, 0, 1/2) ≡ (0, 1, 1/2)": [89, 89, 98, 98, 145, 145, 152, 152, 166, 166, 176, 176, 179, 179, 201, 201, 238, 238, 255, 255, 276, 276, 315, 315, 333, 333, 380, 380, 396, 396, 433, 433, 449, 449, 472, 472, 499, 499, 545, 545, 556, 556, 622, 622, 675, 675, 784, 784], "q = (1/2, 1/2, 0)": [92, 105, 136, 144, 146, 153, 166, 167, 173, 184, 184, 200, 247, 251, 257, 261, 265, 268, 277, 306, 317, 327, 333, 334, 336, 344, 346, 358, 369, 380, 382, 388, 394, 415, 430, 439, 470, 485, 571, 576, 596, 599, 647, 654, 679, 709, 767, 780], "q = (1/2, 1/2, 1/2)": [113, 113, 125, 125, 147, 147, 167, 167, 178, 178, 198, 198, 245, 245, 261, 261, 269, 269, 306, 306, 312, 312, 324, 324, 344, 344, 355, 355, 372, 372, 387, 387, 408, 408, 433, 433, 478, 478, 572, 572, 601, 601, 649, 649, 692, 692, 774, 774]}, "dispersion_cm-1": {"(ζ, 0, 0)": {"ζ = 0": [0, 0, 0, 115, 118, 120, 129, 149, 163, 174, 176, 191, 199, 200, 202, 214, 217, 232, 250, 256, 282, 300, 309, 317, 325, 364, 369, 375, 386, 393, 428, 428, 431, 438, 463, 474, 490, 498, 530, 560, 580, 590, 630, 630, 689, 723, 750, 755], "ζ = 1/2*": [93, 121, 138, 139, 142, 154, 165, 168, 171, 178, 179, 201, 241, 247, 263, 264, 264, 272, 281, 309, 315, 321, 329, 336, 339, 350, 357, 360, 364, 369, 381, 393, 394, 420, 422, 445, 468, 485, 570, 579, 600, 600, 644, 654, 673, 708, 769, 779], "ζ = 1": [65, 116, 119, 121, 125, 136, 139, 150, 155, 161, 166, 169, 186, 195, 206, 206, 220, 241, 247, 261, 276, 276, 300, 319, 338, 344, 384, 387, 402, 405, 414, 435, 439, 452, 461, 490, 494, 500, 531, 535, 564, 580, 609, 629, 650, 699, 782, 787]}, "(0, ζ, 0)": {"ζ = 0": [0, 0, 0, 115, 118, 120, 129, 149, 163, 173, 176, 191, 199, 200, 202, 214, 217, 232, 246, 250, 282, 309, 317, 318, 325, 364, 369, 375, 386, 413, 428, 431, 438, 461, 463, 474, 490, 498, 530, 537, 579, 580, 610, 630, 630, 750, 755, 798], "ζ = 1/2*": [41, 64, 118, 120, 123, 126, 136, 152, 153, 161, 174, 179, 185, 191, 197, 210, 230, 242, 256, 258, 259, 300, 306, 315, 334, 354, 370, 387, 388, 417, 425, 435, 440, 445, 461, 490, 492, 494, 530, 547, 560, 580, 609, 631, 640, 725, 768, 795], "ζ = 1": [65, 116, 119, 121, 125, 136, 139, 150, 155, 161, 166, 169, 186, 195, 206, 206, 220, 241, 247, 261, 276, 276, 300, 319, 338, 344, 384, 387, 402, 405, 414, 435, 439, 452, 461, 490, 494, 500, 531, 535, 564, 580, 609, 629, 650, 699, 782, 787]}, "(0, 0, ζ)": {"ζ = 0": [0, 0, 0, 115, 120, 129, 129, 149, 163, 173, 176, 191, 199, 200, 202, 214, 232, 246, 250, 276, 282, 300, 309, 325, 364, 369, 375, 377, 386, 393, 428, 431, 438, 461, 462, 474, 490, 498, 528, 530, 560, 580, 610, 630, 703, 723, 750, 755], "ζ = 1/4*": [33, 33, 58, 93, 101, 138, 150, 152, 157, 169, 172, 183, 195, 202, 204, 212, 235, 245, 255, 279, 280, 296, 313, 324, 365, 369, 375, 376, 387, 392, 427, 431, 444, 460, 464, 476, 483, 491, 538, 539, 559, 572, 615, 628, 710, 724, 750, 755], "ζ = 1/2": [65, 65, 65, 65, 113, 113, 152, 152, 166, 166, 182, 182, 189, 189, 208, 208, 240, 240, 268, 268, 287, 287, 319, 319, 368, 368, 376, 376, 389, 389, 430, 430, 453, 453, 472, 472, 482, 482, 552, 552, 556, 556, 622, 622, 722, 722, 753, 753]}}, "density_of_states": {"bin_width_cm-1": 40, "percent_of_modes": [0, 1, 5, 8, 11, 5, 9, 7, 9, 8, 7, 4, 4, 2, 5, 3, 3, 3, 1, 4]}, "mean_frequency_cm-1": 357, "mean_frequency_by_element_cm-1": {"Fe": 247, "Zr": 233, "O": 426}, "debye_temperature_of_the_mean_frequency_K": 685, "widest_gap_cm-1": 0, "zero_point_energy_meV_per_atom": 66.4, "vibrational_free_energy_meV_per_atom": {"50 K": 66, "100 K": 65, "200 K": 57, "298 K": 42, "600 K": -42, "1000 K": -209}, "vibrational_entropy_J_per_K_mol_atoms": {"50 K": 0.9, "100 K": 3.9, "200 K": 11.7, "298 K": 18.6, "600 K": 33.6, "1000 K": 45.8}, "isochoric_heat_capacity_J_per_K_mol_atoms": {"50 K": 2.2, "100 K": 7.3, "200 K": 15.2, "298 K": 19.2, "600 K": 23.2, "1000 K": 24.3}, "isochoric_specific_heat_at_298_K_J_per_g_K": 0.542, "mean_on_site_force_constant_N_per_m": {"Fe": 246, "Zr": 386, "O": 203}, "rms_displacement_along_one_axis_at_298_K_Å": null, "rms_displacement_along_one_axis_at_0_K_Å": null, "rms_displacement_by_axis_at_298_K_Å": null}, "structure": {"cell": {"a": 3.797, "b": 10.041, "c": 10.428}, "sites": [["Fe", "8f", 0, 0.1363, 0.0547], ["Zr", "4c", 0, 0.8099, 0.25], ["O", "4c", 0, 0.2308, 0.25], ["O", "8f", 0, 0.045, 0.6159], ["O", "8f", 0, 0.3076, 0.5697]], "relaxed_in": "r²SCAN+U (U = 2.5 eV on Fe)", "starting_structure": "a calculated one from the Open Quantum Materials Database"}, "ground_state": {"method": "r²SCAN+U", "program": "dft", "energy_above_hull_meV_per_atom": 72, "magnetic_order": "antiferromagnetic"}, "notes_on_the_results": {"notes": ["No mode is imaginary at the wavevectors that were calculated. Between them the interpolation dips to 18i cm⁻¹ in a few modes, which is probably its own error.", "The zone's boundary is listed only where a wave doubles the cell. The softest mode there has 42% of its kinetic energy on Zr, 39% on Fe and 19% on O, and moves the atoms mostly along a.", "The spectrum has no gap wider than 6 cm⁻¹.", "The displacements are unsettled and may be far off, and the sums at 50 to 200 K are less sure than the rest, since they rest on the longest waves, which the interpolation makes too soft.", "The forces are those of its calculated antiferromagnetic order at 0 K.", "The dispersion's lines are in the reciprocal axes of the conventional cell, and run from Γ up to the wave that doubles the primitive cell. A point with * is interpolated, which is least sure for the lowest branches, and can make a real mode imaginary. At ζ = 0 the longitudinal modes have their shift for that direction. On a superlattice under 10 Å across, a low mode with * can be off by half or more, as one was in our test of HfVGe. The moments make some equivalent directions unlike. Each line is only one of those, and its indices don't say which. Here the interpolation may well make the lowest modes too soft.", "The remaining notes are on the crystal's structure and ground state.", "In its magnetic order, a distortion strains the crystal by up to 0.2%, which is averaged out in the structure that is given."]}, "run_times": {"this_property": ["r²SCAN+U single point, 114 runs (spin-polarised): from 35 s (32 atoms, 48 k-points) to 3.6 min (64 atoms, 24 k-points) on 16 vCPUs, summing to 3.2 h.", "PBEsol+U single point, 2 runs (32 atoms, spin-polarised): 11 s (36 k-points) and 25 s (108 k-points) on 16 vCPUs (Intel Xeon).", "PBEsol+U relaxation (32 atoms, 36 k-points, spin-polarised, 5 steps): 31 s on 16 vCPUs (Intel Xeon).", "PBEsol+U single point with band energies, 2 runs (32 atoms, 108 k-points, spin-polarised): 49 s (bands at 20 k-points) and 70 s (bands at 77 k-points) on 16 vCPUs (Intel Xeon).", "PBEsol+U DFPT permittivity and Born charges with their ground state (32 atoms, 40 k-points, further k-points of its own for the field's response, spin-polarised): 2.9 min on 16 vCPUs (Intel Xeon).", "phonopy, phonon spectrum and thermal properties from given force constants (16 atoms): 4 s on 4 vCPUs (AMD EPYC).", "phonopy, phonon density of states from given force constants (16 atoms): 2 s on 4 vCPUs (AMD EPYC).", "phonopy, phonon dispersion from given force constants (16 atoms): 1 s on 4 vCPUs (AMD EPYC).", "Together these used 53 vCPU-hours."]}}